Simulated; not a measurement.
{"formula": "La6Ir2TeSe3", "space_group": "C2/m", "property": "Mössbauer parameters", "of": {"nucleus": "193Ir"}, "method": {"name": "r²SCAN+rVV10", "program": "dft", "known_error": "These runs use's own PAW data, which differ from the ground state's."}, "notes": ["Spin–orbit coupling is left out, which can move the gradients at and beside Ir and Te. In our tests it moved some heavy elements' by next to nothing, and Bi's in Bi₂Se₃ by over half."], "structure": {"cell": {"a": 18.914, "b": 4.253, "c": 8.954, "beta": 104.97}, "sites": [["La", "4i", 0.1751, 0, 0.5732], ["La", "4i", 0.1755, 0, 0.1149], ["La", "4i", 0.485, 0, 0.7289], ["Ir", "4i", 0.3311, 0, 0.6643], ["Te", "2a", 0, 0, 0], ["Se", "2c", 0, 0, 0.5], ["Se", "4i", 0.3422, 0, 0.1606]], "relaxed_in": "r²SCAN+rVV10", "starting_structure": "a calculated one from the Alexandria database"}, "values": {"sites": {"Ir": {"isomer_shift_mm_per_s": 3.7, "quadrupole_splitting_mm_per_s": 3.28, "Vzz_1e21_V_per_m2": 19.7, "asymmetry": 0.71, "Vzz_axis": "towards a neighbouring La"}}}, "ground_state": {"method": "r²SCAN+rVV10", "program": "dft", "energy_above_hull_meV_per_atom": 22, "magnetic_order": "none"}, "notes_on_the_results": {"notes": ["The parameters are for atoms at rest. Velocities are for the γ ray of 73 keV. The splitting has the sign of eQVzz, for the ground level's tabulated quadrupole moment Q of +751 mb (Stone, IAEA, INDC(NDS)-0833, 2021).", "By Löwdin's projections in the DFT code, Ir's d orbitals hold 8.14 electrons, and dxy + dx²−y² − (dxz + dyz)/2 − dz² is +0.06, with z along the axis of Vzz. These counts move charge from anions to cations, so they compare only between sites with like neighbours, and to about 0.03 electron. A positive imbalance makes Vzz more positive, but uneven p orbitals, which aren't counted, often outweigh it.", "The isomer shift is against Ir metal, from the density at the nucleus by a straight line that is fitted to the measured shifts of 7 sites. So few sites make the known error itself unsure, and five of them are complex ions, which we calculated in salts of our own choice."]}, "run_times": {"this_property": ["r²SCAN+rVV10 single point with electric field gradients (12 atoms, 525 k-points): 2.4 min on 4 vCPUs (Intel Xeon).", "r²SCAN+rVV10 single point with electric field gradients on a coarser k-mesh as a check (12 atoms, 288 k-points): 3.4 min on 4 vCPUs (Intel Xeon).", "r²SCAN+rVV10 single point (12 atoms, 288 k-points): 39 s on 16 vCPUs (AMD EPYC).", "Together these used 34 vCPU-minutes."]}}